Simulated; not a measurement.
{"formula": "Mg2Hg2RuO6", "space_group": "C2/m", "property": "orbital make-up of the electronic states", "method": {"name": "r²SCAN, with Löwdin's projections of the states", "program": "our DFT code", "known_error": "In our tests on 61 crystals, our DFT code and VASP agreed within 0.05 eV on a centre and 1 point on a share nine times in ten, but another choice of orbitals often changes a share by 10 to 60% of itself, and typically moves a centre by 0.1 eV, or by 0.3 for an early metal's d and 0.7 for a metal's p."}, "notes": ["Our DFT code projects the states on free atoms' orbitals, made orthogonal by Löwdin's method, and our own script averages over energy, so counts and shares are approximate.", "A shell's centre is the mean energy of the middle 80% of its filled states, over all its element's atoms, and its marks are the means around their 10% and 90% points. Its count includes its share of the bonds, so a formally empty shell has one too.", "What a shell has below the lowest energy that is counted, as in the 2s bands of N, O and F, is left out, so its count can be short.", "Energies are from the valence-band top, and states are counted down to −12 eV, or −17 for Hg 5d. A shell may have gaps between its marks, so its centre is a mean and needn't be a level. Weight in a distant band can pull a mark far out, and the centre too.", "The shares of the highest filled and the lowest empty state are means over any states that are degenerate with them. Those within 0.3 eV can differ, since a flatter band nearby can outweigh that state.", "The rest of the states lies in shells that aren't named, such as most elements' outer s, or in no orbital, as between the atoms. Most metals' empty p shells aren't projected on, so their neighbours' counts and shares take in part of that weight.", "These states are calculated without spin–orbit coupling, which would split Hg 5d.", "The remaining notes are on the crystal's structure and ground state.", "The magnetic orders were compared without spin–orbit coupling, which is strong on Ru, and can change which is lowest.", "r²SCAN can choose the wrong magnetic order, or give one to a crystal that really has none."], "caution": "The crystal's structure or ground state is in some doubt; see the notes after the results.", "structure": {"cell": {"a": 5.327, "b": 9.326, "c": 6.071, "beta": 97.95}, "sites": [["Mg", "4g", 0, 0.341, 0], ["Hg", "4h", 0, 0.1634, 0.5], ["Ru", "2a", 0, 0, 0], ["O", "4i", 0.3328, 0, 0.1652], ["O", "8j", 0.1294, 0.1667, 0.8252]], "relaxed_in": "r²SCAN", "starting_structure": "a calculated one from the Alexandria database"}, "values": {"filled_shells": {"Hg 5d": {"electrons_per_atom": 9.7, "centre_eV": -7.77, "lower_mark_eV": -8.7, "upper_mark_eV": -5.6}, "Ru 4d": {"electrons_per_atom": 5.9, "centre_eV": -3.25, "lower_mark_eV": -6.4, "upper_mark_eV": -0.3}, "O 2p": {"electrons_per_atom": 5.1, "centre_eV": -3.86, "lower_mark_eV": -6.9, "upper_mark_eV": -1.9}}, "shares_within_0.3_eV_of_the_valence_band_top_percent": {"Ru 4d": 69, "O 2p": 24, "Hg 5d": 1, "the rest": 7}, "shares_within_0.3_eV_of_the_conduction_band_bottom_percent": {"Ru 4d": 49, "O 2p": 29, "Hg 5d": 3, "the rest": 19}, "shares_of_the_highest_filled_state_percent": {"Ru 4d": 71, "O 2p": 26, "the rest": 3}, "shares_of_the_lowest_empty_state_percent": {"Ru 4d": 47, "O 2p": 29, "Hg 5d": 4, "the rest": 20}}, "ground_state": {"method": "r²SCAN", "program": "our DFT code", "energy_above_hull_meV_per_atom": 44, "magnetic_order": "antiferromagnetic"}, "notes_on_the_results": {"notes": ["The remaining notes are on the crystal's structure and ground state.", "Without a U, the gap in r²SCAN of a compound with moments on an open d shell can be several times too narrow."]}, "run_times": {"this_property": ["Our DFT code, r²SCAN single point with density of states (22 atoms, 120 k-points, 594-point k-mesh for the density of states, spin-polarised): 2.9 min on 16 vCPUs (Intel Xeon)."]}}